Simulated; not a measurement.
{"formula": "BaGa2GeSe6", "space_group": "C2/c", "property": "relaxed structure and formation energy", "method": {"name": "r²SCAN+rVV10", "program": "dft"}, "notes": ["A learned potential took the relaxation's first steps, and DFT finished it. No distortion of lower symmetry was looked for, except any that an order of spins or orbitals brings, so the crystal may be unstable against one.", "The hull is built from a list of measured and predicted phases of these elements, in the same method. Most of those were relaxed by a learned potential and then loosely by DFT, which in a few left the potential's cell as it was.", "A label such as Se1 counts that element's sites, in the structure's order.", "The formation energy is relative to bcc Ba, α-Ga, diamond Ge and trigonal Se.", "The gap in r²SCAN+rVV10 is typically 20 to 30% too narrow, by our tests."], "structure": {"cell": {"a": 12.826, "b": 14.034, "c": 7.192, "beta": 114.23}, "sites": [["Ba", "4e", 0, 0.1571, 0.25], ["Ga", "8f", 0.2408, 0.0817, 0.8518], ["Ge", "4e", 0, 0.699, 0.25], ["Se", "8f", 0.0632, 0.3846, 0.0635], ["Se", "8f", 0.1539, 0.0281, 0.0666], ["Se", "8f", 0.1595, 0.2355, 0.7079]], "relaxed_in": "r²SCAN+rVV10", "before_relaxation": {"source": "a calculated one from the Alexandria database", "space_group": "C2/c", "cell": {"a": 13.138, "b": 14.354, "c": 7.321, "beta": 114.31}, "sites": [["Ba", "4e", 0, 0.1529, 0.25], ["Ga", "8f", 0.2407, 0.0825, 0.8576], ["Ge", "4e", 0, 0.7004, 0.25], ["Se", "8f", 0.0652, 0.3835, 0.0613], ["Se", "8f", 0.1548, 0.0266, 0.071], ["Se", "8f", 0.1555, 0.2329, 0.7043]]}}, "values": {"formation_energy_eV_per_atom": -0.89, "energy_above_hull_meV_per_atom": 98, "cohesive_energy_eV_per_atom": 3.75, "band_gap_eV": 1.68, "gap_is_direct": true, "least_direct_gap_eV": 1.68, "density_g_per_cm3": 4.63, "volume_Å3_per_atom": 29.51, "magnetic_order": "none", "dimensions_of_bonding": 3, "is_polar": false, "nearest_neighbours_Å": {"Ga–Se": 2.37, "Ge–Se": 2.37, "Ba–Se": 3.27}, "neighbours": {"Ba": "8 Se at 3.27 to 3.68 Å", "Ga": "4 Se (1 at 2.37, 1 at 2.38 and 2 at 2.44 Å) [GaSe₄ tetrahedron, angles 99 to 129°]", "Ge": "4 Se at 2.37 Å [GeSe₄, with angles of 93, 110, 121 and 134°]", "Se1": "1 Ge at 2.37 Å, 1 Ga at 2.38 Å (Ge–Se–Ga 105°) and 1 Ba at 3.68 Å", "Se2": "2 Ga at 2.37 and 2.44 Å (125° apart) and 2 Ba at 3.32 and 3.49 Å", "Se3": "1 Ge at 2.37 Å, 1 Ga at 2.44 Å (Ge–Se–Ga 122°) and 1 Ba at 3.27 Å"}, "shortest_distances_of_other_pairs_Å": {"Ga–Ge": 3.76}, "lowest_mixture_of_other_formulas": [{"formula": "BaGa2Se4", "space_group": "Cccm", "share_of_atoms": 0.7, "formation_energy_eV_per_atom": -1.274, "structure_is_from": "the Materials Project"}, {"formula": "GeSe2", "space_group": "I-42d", "share_of_atoms": 0.3, "formation_energy_eV_per_atom": -0.301, "structure_is_from": "the Materials Project"}], "energy_above_that_mixture_meV_per_atom": 92}, "measured": ["Measured on BaGa2GeSe6 (R3): band gap 2.38 eV.", "Measured on BaGa2GeSe6 (R3): band gap 2.81 eV.", "Measured on BaGa2GeSe6 (alloy, R3): band gap 2.22 eV.", "Measured on BaGa2GeSe6 (trigonal, R3): band gap 2.22 eV.", "Measured on BaGa2GeSe6 (trigonal, R3): density 5.201 g/cm³ (calculated from lattice parameters, X-ray).", "Measured on BaGa2GeSe6 (trigonal, R3): density 5.201 g/cm³ (X-ray density)."], "notes_on_the_results": {"notes": ["Through its 8 Se, Ba shares edges with 2 Ba, 4 Ga and 2 Ge, and corners with 4 Ga. Through its 4 Se, Ga shares edges with 2 Ba, and corners with 2 Ba, 2 Ga (Ga–Se–Ga 125°) and 2 Ge. Through its 4 Se, Ge shares edges with 2 Ba, and corners with 4 Ga.", "The crystal lies 98 meV per atom above another structure of this formula, one from the Materials Project in space group P1. That structure has a formation energy of −0.988 eV per atom and 26.6 Å³ per atom, and is listed with 10 atoms in its primitive cell. On its own mesh of k-points, that structure's gap is 2.3 eV in r²SCAN+rVV10.", "No moments survive from a start with parallel spins.", "The band gap is direct, at the zone-boundary point k = (0, 1, 0). Here k is in the reciprocal axes of the conventional cell."], "on_the_method": {"known_error": "On compounds with a large volume per atom in our tests, it missed measured formation enthalpies by 0.06 eV per atom and volumes by 1.7% on average. Its competing phases and elements may have used any of our builds. Put on one zero, their energies agreed within 0.13 meV per atom in nine of ten, but about one magnetic run in fifty ended in another state."}}, "run_times": {"relaxation_and_ground_state": ["The learned potential PET-MAD, first guess at the structure, which DFT may not use (20 atoms): 8 s on 4 vCPUs (AMD EPYC).", "r²SCAN+rVV10 single point, 2 runs (20 atoms): 13 s (80 k-points) and 25 s (18 k-points, spin-polarised) on 16 vCPUs (Intel Xeon).", "r²SCAN+rVV10 relaxation (20 atoms, 18 k-points, 8 steps): 23 s on 16 vCPUs (Intel Xeon).", "r²SCAN+rVV10 single point with band energies, 2 runs (20 atoms, 18 k-points): 16 s (bands at 25 k-points) and 29 s (bands at 60 k-points) on 16 vCPUs (Intel Xeon).", "Together these used 29 vCPU-minutes."]}}